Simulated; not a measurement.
{"formula": "C13H14N4O5", "space_group": "P-1", "property": "band gap", "method": {"name": "HSE06, without phonons or spin–orbit coupling, but for the values that name the coupling", "program": "dft", "known_error": ""}, "notes": ["Coordinates of k are in the reciprocal axes of the conventional cell."], "structure": {"cell": {"a": 7.538, "b": 8.137, "c": 10.721, "alpha": 96.91, "beta": 91.55, "gamma": 102.66}, "sites": [["C", "2i", 0.0092, 0.3362, 0.2855], ["C", "2i", 0.0636, 0.9234, 0.8451], ["C", "2i", 0.0791, 0.588, 0.7962], ["C", "2i", 0.1555, 0.8578, 0.9313], ["C", "2i", 0.1615, 0.6832, 0.9111], ["C", "2i", 0.2269, 0.8971, 0.4466], ["C", "2i", 0.2612, 0.4378, 0.97], ["C", "2i", 0.2697, 0.7319, 0.4395], ["C", "2i", 0.2897, 0.0058, 0.5642], ["C", "2i", 0.3416, 0.7184, 0.1069], ["C", "2i", 0.3634, 0.6811, 0.5324], ["C", "2i", 0.3875, 0.9548, 0.6578], ["C", "2i", 0.4257, 0.7953, 0.6425], ["H", "2i", 0.0551, 0.0551, 0.8544], ["H", "2i", 0.0718, 0.4009, 0.375], ["H", "2i", 0.0843, 0.1131, 0.3224], ["H", "2i", 0.0898, 0.4582, 0.7691], ["H", "2i", 0.1292, 0.3537, 0.9403], ["H", "2i", 0.2242, 0.9412, 0.0126], ["H", "2i", 0.2238, 0.6481, 0.3531], ["H", "2i", 0.2552, 0.7902, 0.1599], ["H", "2i", 0.3122, 0.3987, 0.055], ["H", "2i", 0.3532, 0.425, 0.8944], ["H", "2i", 0.3882, 0.6372, 0.1678], ["H", "2i", 0.3888, 0.5545, 0.5237], ["H", "2i", 0.4343, 0.0406, 0.7428], ["H", "2i", 0.4597, 0.8084, 0.0785], ["O", "2i", 0.1404, 0.9338, 0.3563], ["O", "2i", 0.2013, 0.239, 0.503], ["O", "2i", 0.2723, 0.2416, 0.7001], ["O", "2i", 0.4232, 0.154, 0.1624], ["O", "2i", 0.4375, 0.3966, 0.2766], ["N", "2i", 0.0196, 0.1729, 0.2599], ["N", "2i", 0.2421, 0.6125, 0.997], ["N", "2i", 0.252, 0.1713, 0.5904], ["N", "2i", 0.4723, 0.2539, 0.2602]], "relaxed_in": "r²SCAN+rVV10", "starting_structure": "a measured one from the Crystallography Open Database"}, "values": {"band_gap_eV": 2.95, "gap_type": "indirect, but nearly direct", "valence_top_at": "zone-boundary point k = (0.5, −0.5, 0)", "conduction_bottom_at": "zone-boundary point k = (0, 0.5, −0.5)", "least_direct_gap_eV": 2.97, "least_direct_gap_at": "zone-boundary point k = (0, 0.5, 0)", "band_gap_with_spin_orbit_eV": 2.96}, "ground_state": {"method": "r²SCAN+rVV10", "program": "dft", "energy_above_hull_meV_per_atom": 383, "band_gap_eV": 2.21, "magnetic_order": "none"}, "notes_on_the_results": {"notes": ["The gap with spin–orbit coupling is HSE06's, plus the 0.01 eV that the coupling adds to the gap in r²SCAN on this structure."]}, "run_times": {"this_property": ["HSE06 single point with band energies (72 atoms, 18 k-points, bands at 8 k-points): 68 s on 32 vCPUs (Intel Xeon).", "r²SCAN single point, 2 runs (72 atoms): 14 s (64 k-points) and 16 s (18 k-points) on 16 vCPUs.", "r²SCAN single point with band energies, 3 runs (72 atoms, 18 k-points): from 8 s (bands at 15 k-points) to 29 s (bands at 45 k-points) on 16 vCPUs, summing to 56 s.", "r²SCAN+SOC single point with band energies (72 atoms, 18 k-points, with a search for the band edges over many further k-points): 43 s on 16 vCPUs (Intel Xeon).", "Together these used 71 vCPU-minutes.", "Of these, the runs added for a study of the band edges with spin–orbit coupling (methods run: r²SCAN, r²SCAN+SOC) used 34 vCPU-minutes.", "A calculation may also rest on runs that weren't added for it."]}}